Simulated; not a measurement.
{"film": "amorphous La₂Hf₂O₇", "guest": "La", "method": "Plane-wave PAW DFT in our DFT code, at Γ, in fixed periodic cells with one added atom of the guest. Many starts were proposed by a learned potential, and r²SCAN found every structure here, with a cutoff of 330 eV, coarse grids and a held total spin. Energies are single points at those structures, with a free spin and the program's search for lower electronic states, in r²SCAN, r²SCAN+rVV10 and PBEsol at 570 eV, and in HSE06 and DD-PBE0 at 510 eV. (The cutoffs are smooth, and the program's warnings quote their upper ends, 10% higher.) Another method may prefer another site, spin or path than r²SCAN's. DD-PBE0 is PBE0 with 1/ε∞ of exact exchange, here 0.24. A full shell with a wide gap was tested for a magnetic state only in r²SCAN. There is no spin–orbit coupling, and no thermal or zero-point term. A cell's highest filled and lowest empty Kohn–Sham levels are given where they lie at the guest, shifted for its images, which can put them outside the gap.", "cells": "The film is modelled by 6 periodic cells, with no surface, which were chosen from 8 for a low energy and a wide gap. First the learned potential PET-MAD-S 1.6 quenched them from the melt at a median rate of about 80 K/ps, with springs to keep hot anions from pairing. r²SCAN, in an earlier build of our DFT code, then aged each by keeping whichever of over 100 local disturbances lowered it, and r²SCAN+rVV10 relaxed it to zero stress. This record uses 2 of them.", "check_against_measurements": "We found no measured energy of solution or charge level to check these against. Ten ions' bonds in silica, two silicate glasses and As₂Se₃ were a mean of 3.7% from those in X-ray absorption, and mostly too long, which missed our mark of 3%. The measured ions have compensating charges nearby, which these lack, and six are in a glass of another composition.", "known_errors": "Cells scatter by a median 0.14 eV, and in 10 trials another seed's first search moved the stablest energy by a mean of 0.15 eV (each about 6% of a typical one), and at worst by 0.65 eV. In cells four times as large, 9 energies at charge +1 moved by a mean of 0.02 eV (about 1%), 16 at +2 by 0.10 eV (2%), and 10 at higher charges by 0.25 eV (5%), and at worst by 0.53 eV. About a tenth of charged sites have a potential that is centred away from the guest, and can be further off. VASP's r²SCAN, at the same structures, differed from 21 energies of solution by a mean of 0.04 eV (1.5%). A search twice as hard found a site over 0.1 eV lower for 16 of 81 charges, and ended that much higher for 3. Real films have rarer and deeper sites, and other defects, than a few small cells do, and their density may differ.", "film_alone": {"atoms_in_a_cell": {"Hf": 20, "La": 20, "O": 70}, "density_g_per_cm3": 7.73, "r²SCAN_permittivity_at_Γ_as_a_median_of_three_cells": {"static": 21.91, "optical": 4.13}, "gap_at_Γ_eV": {"r²SCAN": 4.1, "r²SCAN+rVV10": 4.03, "PBEsol": 3.6, "HSE06": 5.19, "DD-PBE0": 5.84}}, "definitions": "An energy of solution is that of moving one atom from its own crystal (fcc La, relaxed in each semilocal method on a dense mesh), or from the vacuum, to the lowest site found in a cell. Any electrons go to or from the middle of that method's gap. A real contact sets another Fermi level, and each eV higher adds the charge × 1 eV, so a negative energy needn't mean that the metal dissolves. A charge is the whole cell's, and needn't be the guest's oxidation state. Its images are corrected by Kumagai and Oba's scheme. Charges from 0 to +3 were tried. A learned potential relaxed over 100 starts in a cell, in its voids and its bonds, and at each charge r²SCAN relaxed the lowest few and some others. In cell 1 r²SCAN also started from low sites found there for Mo. In cell 2 r²SCAN also started from low sites found there for Mo. The guest replaces no atom, so a slow reaction with the film could end lower. A charge has values only if r²SCAN leaves no loose electron, hole or spin in the film in at least half of the cells, though the film's own bonds may take up or give a pair of electrons. A level under 0 or over the gap lies in a band. Two of the film's atoms count as bonded up to 0.33 Å over their covalent radii's sum, unless both are Si, Ge, B or P and they share two or more N, O or C neighbours. A bond is listed as broken or made only if their distance also changes by over 0.5 Å, and a metal's contacts with metals, Si or Ge aren't listed.", "stablest_charge_at_mid-gap": {"r²SCAN": "+3", "r²SCAN+rVV10": "+3", "PBEsol": "+3", "HSE06": "+3", "DD-PBE0": "+3"}, "its_mean_energy_of_solution_eV": {"from_its_crystal": {"r²SCAN": -3.74, "r²SCAN+rVV10": -4.16, "PBEsol": -3.7}, "from_the_free_atom": {"r²SCAN": -7.67, "r²SCAN+rVV10": -8.37, "PBEsol": -8.45, "HSE06": -7.95, "DD-PBE0": -7.99}}, "references'_moments_μB": {"the_free_atom": {"r²SCAN": 3.0, "r²SCAN+rVV10": 3.0, "PBEsol": 1.0, "HSE06": 1.0, "DD-PBE0": 1.0}}, "mean_charge_levels_over_the_valence_edge_eV": {"r²SCAN": {"+3/+2": 3.34, "+2/+1": 3.57}, "r²SCAN+rVV10": {"+3/+2": 3.29, "+2/+1": 3.53}, "PBEsol": {"+3/+2": 3.06, "+2/+1": 3.12}, "HSE06": {"+3/+2": 4.11, "+2/+1": 4.32}, "DD-PBE0": {"+3/+2": 4.44, "+2/+1": 4.65}}, "methods_agree_on": {"the_stablest_charge": true, "the_sign_from_its_crystal": true, "the_sign_from_the_free_atom": true}, "by_charge": {"+1": {"mean_from_its_crystal_eV": {"r²SCAN": -0.94, "r²SCAN+rVV10": -1.36, "PBEsol": -1.12}, "mean_from_the_free_atom_eV": {"r²SCAN": -4.87, "r²SCAN+rVV10": -5.57, "PBEsol": -5.86, "HSE06": -4.71, "DD-PBE0": -4.74}, "r²SCAN_lowest_sites": {"cell 1": {"from_its_crystal_eV": -0.76, "charge_correction_in_that_eV": 0.13, "film's_bonds_changed": {"broken": {"Hf–O": 1, "La–O": 7}, "made": {"Hf–O": 1, "La–O": 5}}, "neighbours_Å": "O 2.35, O 2.42, O 2.44, O 2.45, O 2.59, O 2.61, La 3.31", "guest's_Bader_charge_e": 1.75, "cell's_moment_μB": 0.0, "guest's_Hirshfeld_moment_μB": 0.08, "atoms_within_3.6_Å_of_the_guest_xyz": "O 0.48 2.04 -1.06; O -1.73 1.43 0.89; O -1.82 0.23 -1.60; O 1.18 0.86 1.97; O -1.94 -1.59 0.64; O 2.56 0.20 -0.44; Hf -3.11 -0.06 -0.13; Hf 2.81 -0.30 1.57; La 0.70 -3.03 -1.13; La 0.71 3.09 1.35; Hf 2.46 1.96 -1.57"}, "cell 2": {"from_its_crystal_eV": -1.13, "charge_correction_in_that_eV": 0.05, "film's_bonds_changed": {"broken": {"Hf–O": 3, "La–O": 12}, "made": {"Hf–O": 4, "La–O": 11}}, "neighbours_Å": "O 2.35, O 2.40, O 2.40, O 2.47, O 2.49, O 2.58, O 2.78", "guest's_Bader_charge_e": 2.12, "cell's_moment_μB": 0, "atoms_within_3.6_Å_of_the_guest_xyz": "O 1.03 1.33 1.64; O -1.41 0.03 1.94; O -2.25 -0.37 -0.77; O 0.61 -2.35 0.46; O 2.31 0.50 -0.80; O 0.61 -1.07 -2.26; O 0.23 1.82 -2.09; Hf 1.81 0.59 -2.76; Hf 1.20 -2.88 -1.41; Hf -3.27 -0.26 0.99; Hf 1.30 0.18 3.18; O 2.64 -0.95 2.07"}}}, "+2": {"mean_from_its_crystal_eV": {"r²SCAN": -2.46, "r²SCAN+rVV10": -2.88, "PBEsol": -2.44}, "mean_from_the_free_atom_eV": {"r²SCAN": -6.39, "r²SCAN+rVV10": -7.09, "PBEsol": -7.18, "HSE06": -6.43, "DD-PBE0": -6.47}, "r²SCAN_lowest_sites": {"cell 1": {"from_its_crystal_eV": -2.28, "charge_correction_in_that_eV": 0.39, "film's_bonds_changed": {"broken": {"Hf–O": 1, "La–O": 7}, "made": {"Hf–O": 1, "La–O": 4}}, "neighbours_Å": "O 2.32, O 2.40, O 2.43, O 2.44, O 2.59, O 2.61, La 3.35", "guest's_Bader_charge_e": 1.8, "cell's_moment_μB": 1.0, "guest's_Hirshfeld_moment_μB": 0.27, "highest_filled_level": {"over_the_film's_valence_edge_eV": 2.75, "share_on_the_guest": 0.22}, "atoms_within_3.6_Å_of_the_guest_xyz": "O 0.48 2.05 -0.98; O -1.84 0.25 -1.53; O 1.09 0.70 2.06; O -1.73 1.42 0.97; O -1.91 -1.60 0.72; O 2.58 0.23 -0.34; Hf -3.11 -0.08 -0.04; Hf 2.82 -0.30 1.65; La 0.67 -3.09 -1.10; La 0.72 3.03 1.44; Hf 2.47 1.97 -1.49"}, "cell 2": {"from_its_crystal_eV": -2.63, "charge_correction_in_that_eV": 0.24, "film's_bonds_changed": {"broken": {"Hf–O": 3, "La–O": 11}, "made": {"Hf–O": 4, "La–O": 11}}, "neighbours_Å": "O 2.33, O 2.40, O 2.40, O 2.47, O 2.52, O 2.63, O 2.72", "guest's_Bader_charge_e": 2.12, "cell's_moment_μB": 1.0, "guest's_Hirshfeld_moment_μB": 0.01, "atoms_within_3.6_Å_of_the_guest_xyz": "O 1.03 1.29 1.64; O -1.39 -0.03 1.95; O -2.24 -0.44 -0.77; O 2.30 0.44 -0.79; O 0.63 -2.39 0.48; O 0.63 -1.15 -2.28; O 0.23 1.75 -2.07; Hf 1.83 0.54 -2.75; Hf 1.21 -2.90 -1.34; Hf -3.26 -0.31 1.01; Hf 1.30 0.13 3.19; O 2.65 -1.00 2.09"}}}, "+3": {"mean_from_its_crystal_eV": {"r²SCAN": -3.74, "r²SCAN+rVV10": -4.16, "PBEsol": -3.7}, "mean_from_the_free_atom_eV": {"r²SCAN": -7.67, "r²SCAN+rVV10": -8.37, "PBEsol": -8.45, "HSE06": -7.95, "DD-PBE0": -7.99}, "r²SCAN_lowest_sites": {"cell 1": {"from_its_crystal_eV": -3.56, "charge_correction_in_that_eV": 0.78, "film's_bonds_changed": {"broken": {"La–O": 9}, "made": {"Hf–O": 1, "La–O": 6}}, "neighbours_Å": "O 2.31, O 2.36, O 2.41, O 2.55, O 2.57, O 2.65, O 2.72", "guest's_Bader_charge_e": 2.08, "cell's_moment_μB": 0, "atoms_within_3.6_Å_of_the_guest_xyz": "O 0.41 2.11 -0.85; O 0.98 0.64 2.06; O -1.93 0.32 -1.41; O -1.80 1.43 1.10; O 1.68 -1.88 0.54; O -1.99 -1.57 0.78; O 2.68 0.41 -0.29; Hf -3.16 0.02 0.11; Hf 2.72 -0.36 1.66; La 0.23 -3.09 -0.97; O 0.71 -1.60 -2.96; La 0.61 3.05 1.54; Hf 2.41 2.10 -1.40"}, "cell 2": {"from_its_crystal_eV": -3.93, "charge_correction_in_that_eV": 0.58, "film's_bonds_changed": {"broken": {"Hf–O": 3, "La–O": 11}, "made": {"Hf–O": 4, "La–O": 12}}, "neighbours_Å": "O 2.31, O 2.38, O 2.41, O 2.42, O 2.54, O 2.65, O 2.96, La 4.11", "guest's_Bader_charge_e": 2.12, "cell's_moment_μB": 0, "atoms_within_3.6_Å_of_the_guest_xyz": "O 1.03 1.26 1.63; O -1.38 -0.06 1.93; O -2.22 -0.50 -0.79; O 2.26 0.32 -0.81; O 0.61 -2.42 0.47; O 0.20 1.62 -2.08; O 0.74 -1.38 -2.51; Hf 1.84 0.48 -2.77; Hf -3.25 -0.34 1.00; Hf 1.29 0.11 3.18; Hf 1.23 -2.94 -1.29; O 2.63 -1.03 2.09"}}}}, "charges_with_no_value": {"0": "In r²SCAN an electron lies in the film, away from the guest, in most or all of the cells."}, "doubts": ["Some of these results are doubtful; see the notes after them."], "notes_on_the_results": {"doubts": ["At charge +1 in cell 2, in r²SCAN, r²SCAN+rVV10, PBEsol, HSE06 and DD-PBE0, an electron lies in the film, away from the guest.", "At charge +2 in cell 2, in r²SCAN, r²SCAN+rVV10, PBEsol, HSE06 and DD-PBE0, an electron lies in the film, away from the guest."]}, "run_times": ["the guest's starting places, by geometry alone, 2 runs: 7 s each on 4 vCPUs (AMD EPYC 9755).", "relaxations with a learned potential, and not DFT, 16 runs (111 atoms): 3 to 16 s each on one shared H100.", "relaxations at each charge, in r²SCAN at the searches' cutoff, in our DFT code, 2 runs (111 atoms): 68 to 142 s each on one H100.", "relaxations at each charge, in r²SCAN at the searches' cutoff, in our DFT code, 7 runs (111 atoms): 151 to 1,488 s each on 4 vCPUs (AMD EPYC 9755).", "single points in r²SCAN, then r²SCAN+rVV10, then PBEsol, with the search for lower states, in our DFT code, 8 runs (110 to 111 atoms): 306 to 2,200 s each on 8 vCPUs (AMD EPYC 9755, Intel Xeon).", "single points in HSE06, then DD-PBE0, with the search for lower states, in our DFT code, 8 runs (110 to 111 atoms): 18 to 96 s each on one H100.", "relaxations of the film with the guest taken out, in r²SCAN at the searches' cutoff, in our DFT code, 2 runs (110 atoms): 899 to 1,875 s each on 4 vCPUs (AMD EPYC 9755).", "single points in r²SCAN, with the search for lower states, in our DFT code, 2 runs (110 atoms): 525 to 590 s each on 8 vCPUs (AMD EPYC 9755).", "the free atom in r²SCAN, in our DFT code (1 atoms): 119 s on 8 vCPUs (AMD EPYC).", "the free atom in r²SCAN+rVV10, in our DFT code (1 atoms): 150 s on 8 vCPUs (AMD EPYC).", "the free atom in PBEsol, in our DFT code (1 atoms): 238 s on 8 vCPUs (AMD EPYC).", "the free atom in HSE06, in our DFT code (1 atoms): 66 s on 8 vCPUs (AMD EPYC).", "the free atom in DD-PBE0, in our DFT code (1 atoms): 102 s on 8 vCPUs (AMD EPYC).", "the guest's own crystal, relaxed in r²SCAN, in our DFT code (1 atoms): 37 s on 8 vCPUs (AMD EPYC).", "the guest's own crystal, relaxed in r²SCAN+rVV10, in our DFT code (1 atoms): 22 s on 8 vCPUs (AMD EPYC).", "the guest's own crystal, relaxed in PBEsol, in our DFT code (1 atoms): 11 s on 8 vCPUs (AMD EPYC)."]}